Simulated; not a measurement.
{"formula": "La2PdAg2", "space_group": "Amm2", "property": "electric field gradients and quadrupole couplings", "method": {"name": "r²SCAN", "program": "our DFT code", "known_error": "In our tests on 74 crystals, 83 quadrupole couplings of various elements lay typically 10% from the measured ones, and within 25% four times in five, though small ones can be far off."}, "notes": ["The gradients are for atoms at rest. Vzz is the tensor's principal value of largest size. A coupling is the size of eQVzz/h, for the isotope's tabulated quadrupole moment Q (Stone, IAEA, INDC(NDS)-0833, 2021). A site's number counts its element's sites in the structure's order.", "The gradient at Pd is what is left of large parts that cancel. In our repeats of gradients over 0.3 × 10²¹ V/m² that passed our other checks, our DFT code's and VASP's sizes differed by over a quarter at 3 of 36 sites of Pd and 12 of 55 of Pt."], "caution": "Some of these results are doubtful; see the notes after them.", "structure": {"cell": {"a": 3.925, "b": 4.25, "c": 15.155}, "sites": [["La", "2a", 0, 0, 0], ["La", "2a", 0, 0, 0.2484], ["Pd", "2b", 0.5, 0, 0.4393], ["Ag", "2b", 0.5, 0, 0.6283], ["Ag", "2b", 0.5, 0, 0.8223]], "relaxed_in": "r²SCAN", "starting_structure": "a calculated one from the Alexandria database"}, "values": {"sites": {"La1": {"Vzz_1e21_V_per_m2": 6.15, "asymmetry": 0.54, "Vzz_axis": "along c", "isotope": "139La", "quadrupole_coupling_size_MHz": 30.6, "highest_NQR_line_MHz": 6.36}, "La2": {"Vzz_1e21_V_per_m2": 4.54, "asymmetry": 0.88, "Vzz_axis": "along c", "isotope": "139La", "quadrupole_coupling_size_MHz": 22.6, "highest_NQR_line_MHz": 4.44}, "Pd": {"Vzz_1e21_V_per_m2": -13.3, "asymmetry": 0.58, "isotope": "105Pd", "quadrupole_coupling_size_MHz": 213, "highest_NQR_line_MHz": 60.4}, "Ag1": {"Vzz_1e21_V_per_m2": -9.55, "asymmetry": 0.22}, "Ag2": {"Vzz_1e21_V_per_m2": 10.1, "asymmetry": 0.82}}}, "ground_state": {"method": "r²SCAN", "program": "our DFT code", "energy_above_hull_meV_per_atom": 53, "magnetic_order": "none"}, "notes_on_the_results": {"notes": ["At Pd, Ag1 and Ag2, a coarser mesh of k-points may change the gradient by up to a quarter, or by 0.04 × 10²¹ V/m² where it is small.", "Where the asymmetry is near 1, Vzz's sign and axis say little."]}, "run_times": {"this_property": ["Our DFT code, r²SCAN single point with electric field gradients (5 atoms, 3,234 k-points): 34 s on 16 vCPUs (AMD EPYC).", "Our DFT code, r²SCAN single point with electric field gradients (5 atoms, 1,500 k-points): 64 s on 4 vCPUs (AMD EPYC).", "Together these used 13 vCPU-minutes."]}}